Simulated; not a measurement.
{"material": "amorphous Ta₀.₉Si₀.₁O₂.₄₅ on Ge", "family": "amorphous insulators on silicon, germanium and other cubic channels", "design": {"channel": "Ge", "host": "Ta", "guest": "Si", "share": 0.1, "nitrogen": 0}, "what": "one periodic stack of amorphous Ta₀.₉Si₀.₁O₂.₄₅ and Ge(001), with two interfaces", "formula": "Ta32Ge88O104Si4", "method": "A stack is periodic, with two abrupt interfaces on Ge(001), and has no native oxide, interlayer, hydrogen or fixed charge. The insulator has just enough extra anions to take the electrons of the faces' cut bonds. The insulator was melted and quenched between the faces by the learned potential PET-MAD, with every mass set to 25 u, under restraints that keep the channel whole, its back bonds free of anions, the anions apart and the film unpolarised. Then r²SCAN relaxed it for up to about eight steps at one k-point, with the channel's inner planes held, and lined up the two sides by the potentials at their atoms. The insulator's edges are medians over 6 cells of the glass alone, which PET-MAD quenched and r²SCAN relaxed. They are from PBE0 with 1/ε∞ of exact exchange, in one snapshot of PET-MAD's zero-point and 300 K vibrations. The channel's edges are HSE06's at r²SCAN's lattice, with the valence edge raised as spin–orbit coupling raises r²SCAN's. The code is our DFT code, but for the channel's lattice and spin–orbit shift and the glass's ε∞, which are VASP's.", "check_against_measurements": {"summary": "This method failed its check, against internal photoemission from one group on 12 channels and photoemission from seven groups on silicon. Between channels, a change in the insulator's conduction edge over the channel's valence edge was 0.68 eV off (root mean square), where 0.5 was allowed and predicting no change gives 0.70. A change of insulator was 0.69 eV off for electrons, against 0.64, and 0.87 for holes, against 0.92. Without silica, both were about twice as far off as predicting no change. Against internal photoemission, the conduction edges of insulators other than silica lay 0.5 eV too low on silicon, on average, and 0.5 eV too high on germanium. Barriers for holes were 0.7 eV too high on average, and Al₂O₃'s and HfO₂'s on silicon 0.9 to 2.3 eV too high. Nine of the alloy channels weren't compared, SiGe among them. The channel's gap, which the barrier for electrons subtracts, is unchecked, as are the density, the permittivity and the bonds.", "properties": {}}, "caveats": ["The potential feels no long-range field, and it sets where the ions near the interface end up, and so the interface's dipole. Melting eight pairs again in r²SCAN moved their mean barriers by up to 0.7 eV, and the standard errors leave that out.", "A stack has a gap if r²SCAN gives it over 0.3 eV at its one k-point. The others are averaged in, and the mean is unsound if they are the majority.", "By our own rule, a cell is partly crystallised if its cations' strongest Bragg peak is over half a perfect crystal's. Glassy ones have 0.15 to 0.4 of it, and some lie between.", "The hybrid's gaps of these glasses can miss those of real films by about 2 eV either way. Silica's is 9.9 eV against a measured 8.9 (Afanas'ev and Stesmans, 2000)."], "this_stack": {"electron_barrier_ev": 1.48, "hole_barrier_ev": 3.691, "r2scan_gap_at_one_k_point_ev": 0.854}, "mean_of_all_stacks": {"electron_barrier_ev": 1.651, "hole_barrier_ev": 3.52, "percent_with_a_gap": 100.0}, "partly_crystallised": false, "strongest_bragg_peak_of_the_cations": 0.164, "mean_atom_of_the_channel_faces": {"bonds_to_insulator_anions": 2.188, "bonds_to_insulator_cations": 0.0, "bonds_along_the_face": 0.0, "share_with_under_four_bonds": 0.0}, "largest_force_left_ev_angstrom": 0.167, "quench_ps": 13.8, "structure_from_learned_potential": {"lattice_angstrom": [[11.361, 0.0, 0.0], [0.0, 11.361, 0.0], [0.0, 0.0, 33.801]], "sites_fractional": [["Ge", 0.0001, 0.0139, 0.4327], ["Ge", 0.2078, 0.2203, 0.4197], ["Ge", 0.0314, 0.5429, 0.4207], ["Ge", 0.2397, 0.768, 0.4094], ["Ge", 0.4508, 0.965, 0.4258], ["Ge", 0.7611, 0.2557, 0.4175], ["Ge", 0.519, 0.5357, 0.4168], ["Ge", 0.7386, 0.7273, 0.4184], ["Ge", 0.1208, 0.3782, 0.3799], ["Ge", 0.3666, 0.1198, 0.3812], ["Ge", 0.1088, 0.8975, 0.374], ["Ge", 0.3732, 0.6333, 0.3752], ["Ge", 0.6231, 0.3793, 0.3797], ["Ge", 0.8806, 0.1195, 0.3793], ["Ge", 0.6176, 0.8777, 0.3837], ["Ge", 0.8791, 0.6251, 0.375], ["Ge", 0.9981, 0.2508, 0.337], ["Ge", 0.251, 0.0028, 0.3346], ["Ge", 0.0008, 0.7544, 0.3347], ["Ge", 0.2506, 0.4983, 0.3368], ["Ge", 0.4973, 0.2485, 0.3392], ["Ge", 0.747, 0.9985, 0.339], ["Ge", 0.5032, 0.7555, 0.336], ["Ge", 0.7497, 0.4974, 0.336], ["Ge", 0.125, 0.125, 0.2941], ["Ge", 0.375, 0.375, 0.2941], ["Ge", 0.125, 0.625, 0.2941], ["Ge", 0.375, 0.875, 0.2941], ["Ge", 0.625, 0.125, 0.2941], ["Ge", 0.875, 0.375, 0.2941], ["Ge", 0.625, 0.625, 0.2941], ["Ge", 0.875, 0.875, 0.2941], ["Ge", 0.0, 0.0, 0.2521], ["Ge", 0.25, 0.25, 0.2521], ["Ge", 0.0, 0.5, 0.2521], ["Ge", 0.25, 0.75, 0.2521], ["Ge", 0.5, 0.0, 0.2521], ["Ge", 0.75, 0.25, 0.2521], ["Ge", 0.5, 0.5, 0.2521], ["Ge", 0.75, 0.75, 0.2521], ["Ge", 0.125, 0.375, 0.2101], ["Ge", 0.375, 0.125, 0.2101], ["Ge", 0.125, 0.875, 0.2101], ["Ge", 0.375, 0.625, 0.2101], ["Ge", 0.625, 0.375, 0.2101], ["Ge", 0.875, 0.125, 0.2101], ["Ge", 0.625, 0.875, 0.2101], ["Ge", 0.875, 0.625, 0.2101], ["Ge", 0.0, 0.25, 0.1681], ["Ge", 0.25, 0.0, 0.1681], ["Ge", 0.0, 0.75, 0.1681], ["Ge", 0.25, 0.5, 0.1681], ["Ge", 0.5, 0.25, 0.1681], ["Ge", 0.75, 0.0, 0.1681], ["Ge", 0.5, 0.75, 0.1681], ["Ge", 0.75, 0.5, 0.1681], ["Ge", 0.125, 0.125, 0.126], ["Ge", 0.375, 0.375, 0.126], ["Ge", 0.125, 0.625, 0.126], ["Ge", 0.375, 0.875, 0.126], ["Ge", 0.625, 0.125, 0.126], ["Ge", 0.875, 0.375, 0.126], ["Ge", 0.625, 0.625, 0.126], ["Ge", 0.875, 0.875, 0.126], ["Ge", 0.0001, 0.001, 0.0832], ["Ge", 0.2524, 0.2493, 0.083], ["Ge", 0.0079, 0.4971, 0.0831], ["Ge", 0.2461, 0.7524, 0.0854], ["Ge", 0.5045, 0.9989, 0.0798], ["Ge", 0.7533, 0.2407, 0.0817], ["Ge", 0.5086, 0.4926, 0.0854], ["Ge", 0.7536, 0.7468, 0.081], ["Ge", 0.1362, 0.3782, 0.0391], ["Ge", 0.3703, 0.1263, 0.0384], ["Ge", 0.1404, 0.8914, 0.0432], ["Ge", 0.3748, 0.619, 0.0503], ["Ge", 0.6377, 0.3768, 0.0412], ["Ge", 0.8871, 0.1258, 0.0364], ["Ge", 0.6422, 0.8801, 0.0353], ["Ge", 0.8891, 0.6192, 0.04], ["Ge", 0.0186, 0.2583, 0.9932], ["Ge", 0.2194, 0.0397, 0.987], ["Ge", 0.012, 0.7644, 0.0039], ["Ge", 0.2902, 0.4931, 0.9972], ["Ge", 0.4867, 0.2796, 0.0002], ["Ge", 0.8058, 0.9677, 0.9867], ["Ge", 0.4985, 0.7361, 0.0095], ["Ge", 0.7981, 0.4606, 0.9986], ["O", 0.5475, 0.2187, 0.6881], ["Ta", 0.9381, 0.8655, 0.5831], ["O", 0.3993, 0.6966, 0.6952], ["Ta", 0.662, 0.5889, 0.7809], ["O", 0.2997, 0.3577, 0.5991], ["O", 0.6171, 0.2584, 0.8354], ["O", 0.5033, 0.9477, 0.6556], ["O", 0.5753, 0.7161, 0.6381], ["Ta", 0.3686, 0.4756, 0.9046], ["Ta", 0.887, 0.5486, 0.5927], ["O", 0.5079, 0.5252, 0.5732], ["O", 0.3184, 0.46, 0.5275], ["O", 0.8943, 0.1833, 0.7588], ["O", 0.0552, 0.5745, 0.5955], ["O", 0.4678, 0.3443, 0.89], ["Ta", 0.2678, 0.5701, 0.8016], ["O", 0.8718, 0.3319, 0.82], ["O", 0.6834, 0.1567, 0.4482], ["O", 0.095, 0.3079, 0.9503], ["O", 0.0702, 0.9859, 0.7964], ["O", 0.1263, 0.606, 0.8143], ["O", 0.3158, 0.1146, 0.9494], ["O", 0.3647, 0.181, 0.6425], ["O", 0.2339, 0.3851, 0.8983], ["O", 0.2603, 0.5717, 0.7425], ["O", 0.9824, 0.0158, 0.5593], ["Ta", 0.61, 0.3932, 0.8652], ["O", 0.2585, 0.2201, 0.7252], ["O", 0.553, 0.5351, 0.9093], ["Si", 0.6321, 0.5973, 0.9442], ["O", 0.2628, 0.9501, 0.8518], ["O", 0.109, 0.6997, 0.9673], ["Ta", 0.8478, 0.021, 0.8734], ["O", 0.163, 0.429, 0.6763], ["O", 0.7667, 0.9854, 0.9355], ["O", 0.73, 0.9952, 0.7074], ["Ta", 0.5533, 0.3655, 0.7163], ["O", 0.2022, 0.9204, 0.9514], ["O", 0.8022, 0.8994, 0.5478], ["O", 0.5542, 0.2136, 0.9571], ["O", 0.3521, 0.5487, 0.8574], ["O", 0.0871, 0.8048, 0.6024], ["O", 0.2999, 0.5747, 0.9486], ["O", 0.2583, 0.6534, 0.5803], ["O", 0.0107, 0.9871, 0.8746], ["O", 0.8597, 0.1871, 0.8858], ["Ta", 0.5734, 0.1633, 0.4908], ["Ta", 0.2677, 0.282, 0.6743], ["O", 0.3935, 0.3882, 0.9748], ["O", 0.8862, 0.3452, 0.9805], ["O", 0.675, 0.7306, 0.934], ["Ta", 0.5739, 0.559, 0.6263], ["O", 0.8947, 0.21, 0.6702], ["O", 0.0074, 0.3647, 0.8808], ["O", 0.508, 0.8997, 0.7335], ["O", 0.5687, 0.5341, 0.7414], ["Si", 0.1173, 0.3035, 0.904], ["O", 0.4719, 0.9409, 0.8206], ["Ta", 0.8486, 0.0459, 0.5262], ["O", 0.725, 0.5244, 0.6062], ["O", 0.4387, 0.2451, 0.5268], ["O", 0.0807, 0.1072, 0.9854], ["O", 0.8054, 0.5185, 0.7726], ["Ta", 0.3853, 0.8264, 0.8472], ["O", 0.6323, 0.6263, 0.4374], ["O", 0.8397, 0.8844, 0.7658], ["O", 0.7025, 0.3269, 0.741], ["Ta", 0.0001, 0.3401, 0.6719], ["Ta", 0.8191, 0.3566, 0.5076], ["Ta", 0.3809, 0.3634, 0.4855], ["Si", 0.145, 0.6776, 0.6095], ["O", 0.489, 0.0296, 0.4722], ["O", 0.2935, 0.7617, 0.8932], ["O", 0.8684, 0.4843, 0.541], ["Si", 0.8793, 0.3179, 0.8683], ["O", 0.119, 0.2286, 0.6549], ["O", 0.4882, 0.274, 0.4545], ["O", 0.6571, 0.0283, 0.8691], ["O", 0.6468, 0.036, 0.7831], ["O", 0.908, 0.8513, 0.9776], ["Ta", 0.6716, 0.8944, 0.7523], ["O", 0.4229, 0.1556, 0.7986], ["O", 0.9252, 0.4343, 0.6354], ["O", 0.4326, 0.4998, 0.4587], ["O", 0.5947, 0.4557, 0.6685], ["O", 0.8544, 0.0511, 0.8204], ["O", 0.2444, 0.3072, 0.4626], ["Ta", 0.345, 0.5114, 0.5804], ["Ta", 0.851, 0.3416, 0.7645], ["Ta", 0.5493, 0.1033, 0.6463], ["O", 0.7916, 0.8556, 0.8732], ["O", 0.8267, 0.7677, 0.4606], ["O", 0.9648, 0.0115, 0.712], ["Ta", 0.9831, 0.7381, 0.4772], ["O", 0.8645, 0.7097, 0.5948], ["O", 0.1304, 0.6706, 0.4366], ["O", 0.356, 0.7231, 0.8064], ["O", 0.9693, 0.5648, 0.4687], ["O", 0.344, 0.8547, 0.4381], ["O", 0.3766, 0.4079, 0.6903], ["O", 0.5277, 0.9555, 0.9348], ["Ta", 0.2914, 0.5664, 0.6879], ["O", 0.5311, 0.7943, 0.8739], ["O", 0.7654, 0.3948, 0.884], ["O", 0.1861, 0.6564, 0.6554], ["O", 0.6689, 0.7697, 0.708], ["O", 0.2599, 0.1081, 0.5666], ["O", 0.6634, 0.3284, 0.5085], ["O", 0.8793, 0.2241, 0.5299], ["O", 0.1867, 0.1723, 0.8068], ["O", 0.8917, 0.9402, 0.6321], ["Ta", 0.3675, 0.2048, 0.581], ["O", 0.896, 0.033, 0.4742], ["Ta", 0.1416, 0.0535, 0.8454], ["O", 0.745, 0.5165, 0.9531], ["Ta", 0.5546, 0.0879, 0.8267], ["O", 0.6016, 0.5125, 0.8264], ["O", 0.3876, 0.7904, 0.9763], ["O", 0.9615, 0.3874, 0.7243], ["Ta", 0.4632, 0.1033, 0.9275], ["O", 0.6534, 0.7524, 0.7862], ["O", 0.3938, 0.5498, 0.6358], ["O", 0.1454, 0.1762, 0.8842], ["O", 0.1102, 0.1206, 0.4428], ["O", 0.8485, 0.3441, 0.4521], ["Ta", 0.8486, 0.0462, 0.6728], ["Ta", 0.5221, 0.8055, 0.6871], ["O", 0.7083, 0.0974, 0.6389], ["Ta", 0.6534, 0.8683, 0.9037], ["O", 0.4446, 0.1157, 0.8743], ["Ta", 0.2524, 0.7655, 0.9462], ["O", 0.9909, 0.7668, 0.5292], ["O", 0.5546, 0.6094, 0.9842], ["O", 0.0486, 0.878, 0.4553], ["O", 0.2697, 0.3987, 0.8019], ["Ta", 0.9335, 0.0184, 0.769], ["O", 0.4514, 0.3344, 0.7569], ["Ta", 0.3078, 0.2538, 0.7795], ["O", 0.683, 0.0934, 0.5255], ["O", 0.5169, 0.1288, 0.5923]]}, "structure_after_r2scan": {"lattice_angstrom": [[11.361, 0.0, 0.0], [0.0, 11.361, 0.0], [0.0, 0.0, 33.801]], "sites_fractional": [["Ge", 0.0123, 0.0133, 0.4282], ["Ge", 0.2131, 0.2226, 0.4184], ["Ge", 0.021, 0.5335, 0.4219], ["Ge", 0.2418, 0.7646, 0.4129], ["Ge", 0.4554, 0.9647, 0.4261], ["Ge", 0.7692, 0.2634, 0.4121], ["Ge", 0.5216, 0.5375, 0.4198], ["Ge", 0.7387, 0.7281, 0.4181], ["Ge", 0.1207, 0.3777, 0.3799], ["Ge", 0.3698, 0.1196, 0.3817], ["Ge", 0.1141, 0.8911, 0.3752], ["Ge", 0.3734, 0.6306, 0.3778], ["Ge", 0.6204, 0.3822, 0.3801], ["Ge", 0.8841, 0.1199, 0.3778], ["Ge", 0.6187, 0.878, 0.3838], ["Ge", 0.878, 0.6253, 0.3755], ["Ge", 0.9994, 0.2511, 0.3356], ["Ge", 0.2514, 0.002, 0.3349], ["Ge", 0.0012, 0.7534, 0.3348], ["Ge", 0.2511, 0.4991, 0.337], ["Ge", 0.4979, 0.2489, 0.3386], ["Ge", 0.7478, 0.9992, 0.338], ["Ge", 0.502, 0.7542, 0.3366], ["Ge", 0.7487, 0.4979, 0.3356], ["Ge", 0.125, 0.125, 0.2941], ["Ge", 0.375, 0.375, 0.2941], ["Ge", 0.125, 0.625, 0.2941], ["Ge", 0.375, 0.875, 0.2941], ["Ge", 0.625, 0.125, 0.2941], ["Ge", 0.875, 0.375, 0.2941], ["Ge", 0.625, 0.625, 0.2941], ["Ge", 0.875, 0.875, 0.2941], ["Ge", 0.0, 0.0, 0.2521], ["Ge", 0.25, 0.25, 0.2521], ["Ge", 0.0, 0.5, 0.2521], ["Ge", 0.25, 0.75, 0.2521], ["Ge", 0.5, 0.0, 0.2521], ["Ge", 0.75, 0.25, 0.2521], ["Ge", 0.5, 0.5, 0.2521], ["Ge", 0.75, 0.75, 0.2521], ["Ge", 0.125, 0.375, 0.2101], ["Ge", 0.375, 0.125, 0.2101], ["Ge", 0.125, 0.875, 0.2101], ["Ge", 0.375, 0.625, 0.2101], ["Ge", 0.625, 0.375, 0.2101], ["Ge", 0.875, 0.125, 0.2101], ["Ge", 0.625, 0.875, 0.2101], ["Ge", 0.875, 0.625, 0.2101], ["Ge", 0.0, 0.25, 0.1681], ["Ge", 0.25, 0.0, 0.1681], ["Ge", 0.0, 0.75, 0.1681], ["Ge", 0.25, 0.5, 0.1681], ["Ge", 0.5, 0.25, 0.1681], ["Ge", 0.75, 0.0, 0.1681], ["Ge", 0.5, 0.75, 0.1681], ["Ge", 0.75, 0.5, 0.1681], ["Ge", 0.125, 0.125, 0.126], ["Ge", 0.375, 0.375, 0.126], ["Ge", 0.125, 0.625, 0.126], ["Ge", 0.375, 0.875, 0.126], ["Ge", 0.625, 0.125, 0.126], ["Ge", 0.875, 0.375, 0.126], ["Ge", 0.625, 0.625, 0.126], ["Ge", 0.875, 0.875, 0.126], ["Ge", 0.9982, 0.0036, 0.0834], ["Ge", 0.2504, 0.2506, 0.082], ["Ge", 0.0052, 0.4993, 0.0828], ["Ge", 0.2408, 0.7556, 0.0867], ["Ge", 0.5027, 1.0, 0.082], ["Ge", 0.7487, 0.2459, 0.0818], ["Ge", 0.5063, 0.4943, 0.0861], ["Ge", 0.7526, 0.7451, 0.0834], ["Ge", 0.1277, 0.3773, 0.0375], ["Ge", 0.3767, 0.1266, 0.0392], ["Ge", 0.1421, 0.8966, 0.0438], ["Ge", 0.3682, 0.6205, 0.0527], ["Ge", 0.6341, 0.3835, 0.0404], ["Ge", 0.8764, 0.1256, 0.0375], ["Ge", 0.6318, 0.872, 0.0404], ["Ge", 0.8842, 0.6254, 0.0407], ["Ge", 0.0027, 0.2531, 0.9954], ["Ge", 0.2303, 0.0445, 0.9906], ["Ge", 0.0047, 0.7751, 0.0073], ["Ge", 0.2845, 0.495, 0.0013], ["Ge", 0.4856, 0.2806, 0.0015], ["Ge", 0.7834, 0.9629, 0.9969], ["Ge", 0.4902, 0.7341, 0.0117], ["Ge", 0.7887, 0.4758, 0.9988], ["O", 0.5293, 0.2389, 0.6849], ["Ta", 0.9384, 0.8859, 0.5789], ["O", 0.3953, 0.7071, 0.6952], ["Ta", 0.6484, 0.5941, 0.783], ["O", 0.2874, 0.3787, 0.6088], ["O", 0.5891, 0.2635, 0.8374], ["O", 0.4779, 0.9675, 0.6534], ["O", 0.5615, 0.7362, 0.6348], ["Ta", 0.3426, 0.4628, 0.9107], ["Ta", 0.8809, 0.5708, 0.591], ["O", 0.496, 0.5403, 0.5716], ["O", 0.3273, 0.4036, 0.5384], ["O", 0.8874, 0.1932, 0.7545], ["O", 0.0484, 0.5912, 0.5978], ["O", 0.449, 0.3321, 0.8971], ["Ta", 0.255, 0.5635, 0.8027], ["O", 0.8566, 0.3328, 0.8182], ["O", 0.6971, 0.1645, 0.4449], ["O", 0.0364, 0.2394, 0.9443], ["O", 0.0528, 0.9965, 0.7904], ["O", 0.1153, 0.603, 0.816], ["O", 0.2998, 0.137, 0.949], ["O", 0.3521, 0.1938, 0.637], ["O", 0.2036, 0.3743, 0.9122], ["O", 0.2489, 0.5842, 0.7432], ["O", 0.9976, 0.0339, 0.556], ["Ta", 0.5853, 0.3979, 0.8668], ["O", 0.2555, 0.2353, 0.7184], ["O", 0.5327, 0.5307, 0.9115], ["Si", 0.6144, 0.6018, 0.9443], ["O", 0.2372, 0.9398, 0.8511], ["O", 0.0991, 0.7125, 0.9692], ["Ta", 0.8283, 0.0312, 0.8637], ["O", 0.149, 0.4502, 0.676], ["O", 0.7157, 0.9776, 0.9499], ["O", 0.7446, 0.0235, 0.7135], ["Ta", 0.5423, 0.3845, 0.7137], ["O", 0.2041, 0.9304, 0.9531], ["O", 0.8147, 0.9259, 0.5425], ["O", 0.5447, 0.215, 0.9578], ["O", 0.3237, 0.5237, 0.8617], ["O", 0.0871, 0.8245, 0.6008], ["O", 0.2877, 0.575, 0.9524], ["O", 0.2466, 0.662, 0.5764], ["O", 0.9914, 0.9992, 0.8669], ["O", 0.8343, 0.1902, 0.8824], ["Ta", 0.5914, 0.166, 0.4874], ["Ta", 0.2584, 0.3028, 0.6668], ["O", 0.3841, 0.3887, 0.978], ["O", 0.8875, 0.3682, 0.984], ["O", 0.6434, 0.7387, 0.9338], ["Ta", 0.5666, 0.5798, 0.6234], ["O", 0.887, 0.227, 0.6677], ["O", 0.9852, 0.3665, 0.8817], ["O", 0.5009, 0.9104, 0.7319], ["O", 0.5651, 0.5474, 0.7401], ["Si", 0.088, 0.2901, 0.9042], ["O", 0.4434, 0.9433, 0.8193], ["Ta", 0.8713, 0.0757, 0.5213], ["O", 0.7176, 0.5508, 0.6046], ["O", 0.469, 0.2459, 0.5233], ["O", 0.1028, 0.1186, 0.0038], ["O", 0.7901, 0.5218, 0.7753], ["Ta", 0.3704, 0.8238, 0.8494], ["O", 0.6362, 0.6267, 0.4392], ["O", 0.8385, 0.8795, 0.7616], ["O", 0.6909, 0.3372, 0.7377], ["Ta", 0.9905, 0.3634, 0.6705], ["Ta", 0.8451, 0.3885, 0.4974], ["Ta", 0.3935, 0.3574, 0.4845], ["Si", 0.1396, 0.6959, 0.6083], ["O", 0.5095, 0.0283, 0.4718], ["O", 0.2814, 0.7585, 0.8954], ["O", 0.8688, 0.5018, 0.5413], ["Si", 0.8582, 0.3225, 0.8663], ["O", 0.107, 0.2514, 0.6517], ["O", 0.4936, 0.2727, 0.4514], ["O", 0.6391, 0.0383, 0.8683], ["O", 0.632, 0.0243, 0.7849], ["O", 0.8963, 0.8623, 0.9828], ["Ta", 0.6695, 0.9007, 0.7495], ["O", 0.4301, 0.1602, 0.786], ["O", 0.9103, 0.4556, 0.6352], ["O", 0.4419, 0.5033, 0.4647], ["O", 0.5836, 0.4775, 0.6663], ["O", 0.8349, 0.057, 0.8116], ["O", 0.2546, 0.3089, 0.4615], ["Ta", 0.3352, 0.5235, 0.582], ["Ta", 0.8385, 0.3483, 0.7623], ["Ta", 0.5299, 0.1225, 0.6436], ["O", 0.7767, 0.8756, 0.8797], ["O", 0.8286, 0.7626, 0.4607], ["O", 0.9701, 0.021, 0.7053], ["Ta", 0.9847, 0.7375, 0.4769], ["O", 0.8613, 0.733, 0.5932], ["O", 0.1227, 0.6644, 0.4403], ["O", 0.3542, 0.7052, 0.8119], ["O", 0.9595, 0.5479, 0.4713], ["O", 0.348, 0.8552, 0.44], ["O", 0.3652, 0.4293, 0.6886], ["O", 0.4921, 0.9833, 0.9286], ["Ta", 0.2812, 0.5833, 0.6888], ["O", 0.5136, 0.808, 0.8756], ["O", 0.7437, 0.3995, 0.8818], ["O", 0.1843, 0.6779, 0.6541], ["O", 0.6632, 0.7996, 0.7003], ["O", 0.2634, 0.1477, 0.5592], ["O", 0.6922, 0.3505, 0.4983], ["O", 0.9052, 0.2524, 0.5194], ["O", 0.1982, 0.1599, 0.8], ["O", 0.8873, 0.9657, 0.6271], ["Ta", 0.3673, 0.2453, 0.575], ["O", 0.9075, 0.0458, 0.4698], ["Ta", 0.1307, 0.0544, 0.8394], ["O", 0.7343, 0.5294, 0.9526], ["Ta", 0.527, 0.0871, 0.8251], ["O", 0.5773, 0.5163, 0.8272], ["O", 0.3809, 0.7914, 0.9784], ["O", 0.9487, 0.4036, 0.7234], ["Ta", 0.4386, 0.1355, 0.922], ["O", 0.6484, 0.7581, 0.7828], ["O", 0.3829, 0.5703, 0.6336], ["O", 0.1324, 0.1845, 0.8753], ["O", 0.1226, 0.1176, 0.4418], ["O", 0.8663, 0.3562, 0.4412], ["Ta", 0.844, 0.0656, 0.6697], ["Ta", 0.5083, 0.8266, 0.6842], ["O", 0.6905, 0.101, 0.6428], ["Ta", 0.6336, 0.8895, 0.909], ["O", 0.4121, 0.1242, 0.867], ["Ta", 0.2434, 0.7725, 0.9486], ["O", 0.9938, 0.7701, 0.529], ["O", 0.544, 0.6077, 0.986], ["O", 0.0459, 0.8774, 0.4571], ["O", 0.2524, 0.3931, 0.7983], ["Ta", 0.9209, 0.0222, 0.7598], ["O", 0.4419, 0.3575, 0.7549], ["Ta", 0.3042, 0.2563, 0.7722], ["O", 0.7047, 0.1195, 0.5248], ["O", 0.516, 0.1668, 0.5908]]}, "definitions": "The barrier for holes is the channel's valence edge less the insulator's, and that for electrons is the insulator's conduction edge less the channel's. By our own rule, the glass's valence edge passes over one filled level for every 20 anions, which in oxides usually puts it 0.2 to 0.7 eV under the highest, and with nitrogen can put it further. Its conduction edge passes over up to as many empty levels that are spread over fewer than ten atoms.", "run_times": ["r²SCAN and HSE06 on the channel's crystal in our DFT code (8 atoms): 44 s on 16 vCPUs (Intel Xeon).", "melt, quench and vibrations of the glass with PET-MAD, 6 runs (100 atoms): 1,555 to 1,980 s each on 4 vCPUs (AMD EPYC).", "r²SCAN relaxation of the glass in our DFT code, 6 runs (100 atoms): 198 to 371 s each on 16 vCPUs (AMD EPYC, Intel Xeon).", "levels of the glass in our DFT code, once with HSE06 and twice with dielectric-dependent PBE0, 6 runs (100 atoms): 230 to 503 s each on 16 vCPUs (AMD EPYC, Intel Xeon).", "melt and quench of the insulator on the channel with PET-MAD, 10 runs (228 atoms): 847 to 4,644 s each on 16 vCPUs (AMD EPYC, Intel Xeon).", "r²SCAN relaxation of the stack in our DFT code, 10 runs (228 atoms): 261 to 422 s each on 16 vCPUs (AMD EPYC, Intel Xeon)."]}